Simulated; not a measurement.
{"fragment": "H", "formula": "H", "covered_by": "Co*, 6 in the cell, or 5.4 a nm²", "face": "CoSi₂(111)", "about": "Part of a network of reactions for the thermal atomic layer deposition of CoSi2 on itself. The slab was cut from the crystal at rev-vdW-DF2's lattice (a = 5.349 Å), and is 10.7 Å thick, with its lowest 50% of atoms held and Si outermost. In rev-vdW-DF2 it had the lowest surface energy of 18 endings of 9 low-index faces that aren't polar, each in its smallest cell, at chemical potentials midway between those of the film's equilibria with its two neighbouring solids. In rev-vdW-DF2's tests of this slab with Cl, CO and an adatom, a finer k-mesh than the energies' moved an energy of adsorption by up to 0.02 eV (1.6%), a wider cell (where the site was the same) by 0.01 eV (1.2%), and more held layers by 0.09 eV (7.5%), where the percentages are of those energies' mean size.", "method": "Plane-wave PAW DFT in our DFT code. rev-vdW-DF2 made the structures and vibrations, from starts that learned potentials proposed, and r²SCAN+rVV10, optB88-vdW and RPBE are single points on those structures. optB88-vdW is close kin to rev-vdW-DF2, so their agreement shows little. RPBE has no dispersion, so it binds large fragments too weakly, to the slab and to each other. A star marks what is adsorbed. Energies are electronic, with no zero-point energy unless they say so. PET-MAD ran with D3 dispersion. The slab is Co36Si72, with its lowest 54 atoms held, in a cell of 1.12 nm² by 25 Å, with a dipole correction. Its k-mesh is 2×2 shifted for structures and 3×3 shifted for energies, which are extrapolated from a Gaussian smearing of 0.2 eV. Each energy had a search for lower electronic states. rev-vdW-DF2's also tested for a magnet, and the other methods have spin only where it found one. But r²SCAN+rVV10, which favours magnets, was tried with spin on this layer in any case. In a bond or a structure the slab's atoms are marked (s) and the layer's (l), and z is from the slab's highest atom under the layer alone. Atoms count as bonded within 1.22 times the sum of their covalent radii plus 0.1 Å, and hollows of different stacking aren't told apart. Wavenumbers are with the slab held still, so by the reduced mass the stretch of a bond to one of its atoms is too low, by up to about half where that atom is much the lighter. The layer is held still too, so the stretch of a heavy atom's bond to one of its light atoms can be several times too low. The layer serves as the surface. Its atoms stay near their places in the lowest arrangement found in which all touch the slab, and none of the slab's moves by over about 1.8 Å. Each energy is taken against that layer alone. Whatever the equation names is added to the whole layer. Whether such a layer would form, or last at a process's temperature, isn't tested here.", "the_layer_alone_in_rev-vdW-DF2": {"copies_by_their_bonds": {"Co to 3 Co and 4 Si": 6}}, "known_errors": ["Against 9 binding energies of H, O and small molecules on Ru, Rh and Ir, derived from measurements, the mean absolute error was 0.33 eV (29% of the mean size) in rev-vdW-DF2, 0.49 (43%) in r²SCAN+rVV10, 0.33 (29%) in optB88-vdW and 0.29 (25%) in RPBE. In rev-vdW-DF2, all of them were too strong. RPBE's error is mostly that of NH₃ and two alkanes, which it binds too weakly or not at all. In rev-vdW-DF2, 7 differences between them of over 0.2 eV (0.61 on average) were 25% off, and 100% had the right sign. So rev-vdW-DF2 missed our pass mark (0.2 eV and 25%, with differences under 50% off and 85% right in sign). Trends between faces are barely tested. No measured case had a halogen, a precursor or a large ligand, or was on Mo or a compound.", "That check is of clean faces. Among spectators only two values were checked, water's binding among O on Ru and CO's barrier to burning among O on Rh (with 0.44 of a layer, against the measured 0.5), and the mean absolute error was 0.18 eV (20% of the mean size) in rev-vdW-DF2, 0.33 (37%) in r²SCAN+rVV10, 0.18 (21%) in optB88-vdW and 0.27 (30%) in RPBE. These are too few for a pass.", "A lower arrangement may exist. A fragment that is no step's reactant has seldom had such a start.", "Of 161 random states and tops on covered faces, a search twice as long from another seed found one lower by over 0.1 eV for 29 (18%), by 1.12 eV at most, and only a higher one for 25. It found one for 1 of the 2 that had none.", "In 14 random cases with no spin in the narrower cells, VASP's r²SCAN+rVV10 gave the saddles' heights over their two ends within 0.008 eV of this program's on average (1.0% of their mean size), and 0.04 eV at worst."], "search": "The learned potential PET-MAD relaxed 32 starts. Another learned potential relaxed the lowest again, with more starts. DFT relaxed 5 of the proposed structures.", "reaction": "0.5 H2(g) → H*", "its_energy_eV": {"covered": {"rev-vdW-DF2": -0.25, "r²SCAN+rVV10": -0.41, "optB88-vdW": -0.18, "RPBE": -0.14, "range": "0.27 eV, 110% of their mean size (0.23 eV without RPBE)", "signs": "agree"}, "clean": {"rev-vdW-DF2": -0.35, "r²SCAN+rVV10": -0.5, "optB88-vdW": -0.31, "RPBE": -0.27}}, "rise_from_the_clean_face_eV": {"rev-vdW-DF2": 0.1, "r²SCAN+rVV10": 0.09, "optB88-vdW": 0.13, "RPBE": 0.13, "range": "0.04 eV, 36% of their mean size (0.04 eV without RPBE)", "signs": "agree"}, "in_rev-vdW-DF2": {"bonded": "H to 1 Co and 1 Si", "bonded_on_the_clean_face": "H to 1 Co and 1 Si", "bonds_to_the_slab_Å": {"H1–Co(s)": [1.58], "H1–Si(s)": [1.77]}, "bader_charge_e": -0.36, "work_function_eV": {"the_layer_alone": 4.79, "with_it": 4.75}, "wavenumbers_cm-1": "455 756 1601", "structure_Å": "H1 0.00 0.00 0.49; Co(s) 0.00 -0.63 -0.96; Si(s) 0.00 1.54 -0.38"}, "doubts": ["Some of these results are doubtful; see the notes after them."], "notes_on_the_results": {"doubts": ["H* has a moment in r²SCAN+rVV10 that differs from rev-vdW-DF2's by over 2 μB, so that energy may include the slab's own magnetism.", "The layer alone has a moment in r²SCAN+rVV10 that differs from rev-vdW-DF2's by over 2 μB, so that energy may include the slab's own magnetism."]}, "run_times": ["a search for a fragment's layers with the learned potential PET-MAD (134 atoms): 1,951 s on 16 vCPUs (AMD EPYC).", "anneals by molecular dynamics, and relaxations with a learned potential, and not DFT (114 atoms): 98 s on one shared H100.", "relaxations with a learned potential, and not DFT, 2 runs (114 to 115 atoms): 1 to 3 s each on one shared H100.", "rev-vdW-DF2 relaxation of a slab in our DFT code, 9 runs (114 to 115 atoms): 121 to 695 s each on 16 vCPUs (AMD EPYC, Intel Xeon).", "rev-vdW-DF2 single point on a slab in our DFT code, with a search for lower electronic states, 4 runs (114 to 115 atoms): 38 to 837 s each on 16 vCPUs (AMD EPYC, Intel Xeon).", "a search for a fragment's poses with the learned potential PET-MAD (115 atoms): 61 s on 16 vCPUs (AMD EPYC).", "r²SCAN+rVV10 single point on a slab in our DFT code, with a search for lower electronic states, 2 runs (114 to 115 atoms): 158 to 184 s each on 16 vCPUs (AMD EPYC).", "optB88-vdW single point on a slab in our DFT code, with a search for lower electronic states, 2 runs (114 to 115 atoms): 52 to 62 s each on 16 vCPUs (AMD EPYC, Intel Xeon).", "RPBE single point on a slab in our DFT code, with a search for lower electronic states, 2 runs (114 to 115 atoms): 65 to 84 s each on 16 vCPUs (Intel Xeon).", "r²SCAN+rVV10 single point on a slab in our DFT code, with a search for lower electronic states, 2 runs (114 to 115 atoms): 304 to 473 s each on 32 vCPUs (AMD EPYC, Intel Xeon).", "rev-vdW-DF2 force constants of an adsorbate by finite differences in our DFT code (115 atoms): 100 s on 16 vCPUs (AMD EPYC)."]}